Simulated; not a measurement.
{"formula": "Te2SeO7", "space_group": "Pmn2_1", "property": "second-order optical susceptibility", "method": {"name": "r²SCAN perturbation theory to third order, for the electrons at low frequency with the ions held, on the structure from r²SCAN+rVV10", "program": "The DFT code, with our own scripts for the figures over directions", "known_error": "In our tests on 17 crystals with gaps over 1.5 eV in r²SCAN, a main entry was typically 15% from the one measured with infrared light and at worst 3 times it, in NaNO₂, and small entries were far rougher."}, "notes": ["The response has local fields but no excitons, and keeps r²SCAN's own gap, which is about 3.7 eV on its k-mesh, though a mesh can miss the band edges.", "d is half of χ⁽²⁾, in Voigt's notation with x, y and z along a, b and c. Symmetry, and Kleinman's at low frequency, gives the entries that aren't listed, and all change sign in the inverted crystal.", "A powder's d is Kurtz and Perry's root mean square over orientations, which ignores phase matching. The largest d is a size, without its sign.", "Miller's ratio is the powder's d over the cube of the mean linear susceptibility.", "The values leave out spin–orbit coupling.", "The remaining notes are on the crystal's structure and ground state.", "The gap in r²SCAN+rVV10 is typically 20 to 30% too narrow, by our tests."], "values": {"powder_d_pm_per_V": 2.29, "largest_d_with_pump_and_harmonic_polarised_alike_pm_per_V": 3.8, "light_polarised_for_that_d": "at θ = 23° from z and φ = 0° from x", "d_pm_per_V": {"d33": -3.75, "d31": -2.06, "d32": 0.1}, "refractive_indices_for_light_polarised": {"along a": 1.986, "along b": 2.011, "along c": 2.009}, "miller_ratio_pm_per_V": 0.084}, "structure": {"cell": {"a": 8.577, "b": 7.371, "c": 4.768}, "sites": [["Te", "4b", 0.2062, 0.1709, 0], ["Se", "2a", 0, 0.4595, 0.4315], ["O", "2a", 0, 0.103, 0.1293], ["O", "2a", 0, 0.3027, 0.6792], ["O", "2a", 0, 0.6649, 0.5561], ["O", "4b", 0.1588, 0.431, 0.2363], ["O", "4b", 0.2147, 0.9165, 0.8469]], "relaxed_in": "r²SCAN+rVV10", "starting_structure": "a calculated one from the Open Quantum Materials Database"}, "ground_state": {"method": "r²SCAN+rVV10", "program": "dft", "energy_above_hull_meV_per_atom": 37, "magnetic_order": "none"}, "run_times": {"this_property": ["r²SCAN DFPT Raman tensors and χ⁽²⁾ with their ground state (20 atoms, 24 k-points, 45-point k-mesh for the density and further k-points of its own for the field's response): 80 s on 16 vCPUs (AMD EPYC)."]}}